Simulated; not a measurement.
{"formula": "MgGa4O7", "space_group": "C2/c", "property": "point defect", "of": {"defect": "interstitial Ga"}, "method": {"name": "r²SCAN supercell at one k-point, searched from several starting structures in PBEsol, relaxed in VASP, given its energies by single points in our DFT code, corrected for its size, and set against HSE06's band edges", "program": "VASP 6.6.1 for the supercells' structures, with our DFT code for their energies, our DFT code for the band edges and the permittivity, and pydefect 0.10.1 for the correction", "known_error": "This sort of defect wasn't checked systematically, but donors' levels deeper than 0.1 eV were 0.4 eV from measured ones on average, and anion vacancies' 0.6 eV; formation energies were 0.5 eV off for Schottky and Frenkel pairs, nearly all in halides, and a like calculation of neutral oxygen vacancies was 0.8 eV off. All those tests but the oxygen vacancies' had VASP's energies for the supercells, and not our DFT code's. The cells weren't relaxed again in our DFT code, which would usually change the energies only slightly."}, "notes": ["Charges from +3 to +1 were calculated, in a supercell of 96 atoms whose images lie 10.4 Å apart. There, at one mean-value k-point, away from Γ, VASP relaxed 14 defect structures with PBEsol, and then, with r²SCAN, the best at each charge that the defect held. A relaxation stops, often at its first step in the second functional, once it is predicted to gain under 4 meV more in the first or 8 meV in the second, and that gain is counted. One that runs out of steps may have up to 50 meV left. The size correction (after Kumagai and Oba) uses a static permittivity of 6 to 26 by axis.", "Each charge's spin was chosen at a k-point that splits degenerate levels, and in PBEsol unless another came close there, so a higher one may be the true one.", "The remaining notes are on the crystal's structure and ground state.", "The gap in r²SCAN is typically 20 to 30% too narrow, by our tests."], "caution": "Some of these results are doubtful; see the notes after them.", "structure": {"cell": {"a": 12.581, "b": 8.856, "c": 5.471, "beta": 104.97}, "sites": [["Mg", "4e", 0, 0.2194, 0.25], ["Ga", "8f", 0.1212, 0.4359, 0.7133], ["Ga", "8f", 0.1465, 0.0836, 0.8319], ["O", "4e", 0, 0.4541, 0.25], ["O", "8f", 0.1014, 0.2414, 0.6141], ["O", "8f", 0.1053, 0.0849, 0.1302], ["O", "8f", 0.1994, 0.4364, 0.0553]], "relaxed_in": "r²SCAN", "starting_structure": "a guess, made by putting other elements into another crystal's structure, and relaxing or resizing it with learned potentials"}, "values": {"host_band_gap_eV": 4.5, "stable_charges": [3, 1], "further_charges_may_be_stable": true, "transition_levels": [{"charges": "+3/+1", "above_valence_band_eV": 3.27, "below_conduction_band_eV": 1.24}], "formation_energy_with_fermi_level_at_valence_band_top_eV": {"+3": -7.88, "+1": -1.34}, "formation_energy_with_fermi_level_in_mid_gap_eV": -1.12, "growth_for_these_energies": {"favours_the_defect": "most", "chemical_potentials_from_elements_at_0_K_eV": {"Ga": -0.18}, "in_equilibrium_with": ["the phases into which the crystal would decompose, in its place", "solid Ga₂O₃ from the Materials Project", "solid GaO from our own calculations"]}, "opposite_growth": {"chemical_potentials_from_elements_at_0_K_eV": {"Ga": -3.57}, "in_equilibrium_with": ["the phases into which the crystal would decompose, in its place", "O₂ gas at 1000 K and 1 bar", "solid Ga₂O₃ from the Materials Project"], "adds_to_formation_energy_eV": 3.39}}, "ground_state": {"method": "r²SCAN", "program": "our DFT code", "energy_above_hull_meV_per_atom": 41, "magnetic_order": "none"}, "notes_on_the_results": {"notes": ["Aligned by the mean electrostatic potential, HSE06's valence-band top lies 0.81 eV below r²SCAN's, and its conduction-band bottom 0.37 eV above r²SCAN's, whose gap is 3.33 eV with the supercell's settings. Unless it is said below, a deep level stays put while those edges move, so its depth changes by that edge's shift.", "The formation energies and levels are from single points in our DFT code with r²SCAN, at the same k-point, on the structures that VASP relaxed: the perfect cell's and the defect's at charges of +3, +2 and +1, and also as the trapped electron distorts it. The elements' energies are our DFT code's too, as the chemical potentials are. The structures, the spins, the orbitals that decide which states count, the band masses and the relaxation that follows a capture are VASP's. So are r²SCAN's own gap and band edges above.", "The level (+3/+1) takes more than one electron at once (negative U), and there the charge +2 lies 0.36 eV higher with its electron self-trapped (and its self-interaction taken out).", "At a charge of +3, it has 5 O at 1.87 to 2.19 Å, and one Mg atom has moved 2.8 Å away from it. At a charge of +1, it has 2 O at 2.10 to 2.19 Å.", "These energies put the crystal 41 meV per atom above its competing phases of other formulas, so it is taken as level with them, which narrows the chemical potentials' range or fixes them. From its element at 0 K, whatever else that would form, it costs 0.18 eV less.", "The following capture's numbers are only for information, and aren't settled, since one of its two states is never stable. At a charge of +2 the defect can capture a hole from the valence-band top, which frees 3.62 eV. The atoms then move, and give 0.90 eV to phonons, so the emission peaks at 2.73 eV. Of that relaxation, 0.29 eV is the correction for the cell's size, mostly for the ions' polarisation beyond it. The motion and its forces are only those within the cell. By the forces that set off that motion, the phonons' mean energy is 65 meV, and so the Huang–Rhys factor is 14. That makes the band 0.57 eV wide at half its height in the cold, and 0.62 eV at 300 K. The two states' parabolas cross 2.1 eV up, which is the classical barrier to capture without light. Any error in HSE06's gap passes into these energies. This capture is at the level (+3/+2), 3.62 eV above the valence-band top and 0.88 eV below the conduction-band bottom. That isn't among the levels above, since the state at a charge of +2 misses being stable by 0.36 eV where it comes nearest. In that state the electron traps itself. 29% of its orbital is on one Ga, with 13% in all on two O nearby. The Ga's 5 bonds to O, of 1.87 to 2.19 Å, lengthen by between 0.03 and 0.22 Å. Stiff modes rule the phonons' mean energy, so the Huang–Rhys factor is a lower bound. The hole is taken from its band's edge, though by this method it first traps itself in this crystal, by 0.90 eV, which would lower the zero-phonon line by as much. In our tests in GaN, this method's emission peaks were 0.15 to 0.9 eV too low.", "No run was made at a negative charge, since the search stops where PBEsol shows no level of the defect's own for more electrons, so such a state isn't ruled out. At charges of +3 and +1, four of the structures began with this Ga exchanged with a nearby Mg. Low-lying results were relaxed at neighbouring charges too. The promising ones were relaxed with r²SCAN too, and were to count only where they lay over 0.05 eV below the best other structure. In VASP's runs with r²SCAN, those led to a lower structure than the rest of the search did, by 0.47 eV at +3. At +3 this Ga has taken the place of one Mg, and lies 0.16 Å from that site. So the defect is there really Ga on Mg's site, with an interstitial Mg 2.94 Å away. At +3 that Mg has 5 O at 1.99 to 2.35 Å. No barrier between the forms was calculated, so a higher one may persist, with other levels. Not every stable charge has that form, and a level between two forms holds only in equilibrium, since the atoms have to change places. The distortions that might trap a carrier at +3 were sought only on the Ga and the atoms nearest it, which needn't include the displaced Mg. Once this Ga has the site of one Mg, and that atom lies about 3.4 Å away or more, the two are taken as separate defects, and aren't counted here. In PBEsol such a pair lies below the structure that is counted, by about 0.2 eV at +3, with the Mg 3.6 Å away. So there, and perhaps at other charges, the defect is only metastable. Once it has parted, its energies, levels and stable charges would be those two defects', and not these.", "No charge more negative than +1 was calculated. The defect may rearrange again to take more carriers, so which of those are stable isn't known.", "These numbers aren't settled, and are only for information. With the Fermi level at the valence-band top, the formation energy came out at 3.13 eV at a charge of 0. Counted from the valence-band top, the runs put the level (+1/0) at 4.47 eV.", "With the Fermi level at the valence-band top, the formation energy is −4.26 eV at a charge of +2. By these runs that charge is never stable.", "O₂ is taken as no richer than at 1000 K and 1 bar, and all else is at 0 K. With the Fermi level less than 2.63 eV above the valence-band top its energy is below zero, so it would form until it had pushed the Fermi level back.", "The size correction reaches 2.0 eV, so the energy at a charge of +3 is less sure. Only its likeliest places were calculated, so a lower one may have been missed. Only the nearest neighbours are listed, so longer bonds may be left out. HSE06 often makes so wide a gap too narrow, by a few tenths of an eV or, in the widest, by over 2 eV, so levels may lie further from one edge or both than is given, and one just inside the true gap may be missed. The edges' error also passes into the formation energies of charged states, and of those with a shallow or localised carrier."]}, "run_times": {"this_property": ["Our DFT code, r²SCAN single point (24 atoms, 36 k-points): 10 s on 4 vCPUs (Intel Xeon).", "Our DFT code, HSE06 single point with band energies (24 atoms, 30 k-points, bands at 2 k-points): 93 s on 16 vCPUs (Intel Xeon).", "Our DFT code, r²SCAN single point with band energies (24 atoms, 64 k-points, bands at 4 k-points): 21 s on 4 vCPUs (Intel Xeon).", "Our DFT code, r²SCAN DFPT Γ-point phonons, permittivity and Born charges with their ground state (24 atoms, 36 k-points, further k-points of its own for the field's response): 65 s on 16 vCPUs (AMD EPYC).", "pydefect, finite-size charge corrections, 23 runs: 2 to 7 s each on 4 vCPUs, summing to 78 s.", "Our DFT code, r²SCAN single point, 5 runs (1 k-point): from 30 s (97 atoms, charged cell) to 58 s (97 atoms, spin-polarised, charged cell) on 4 vCPUs (Intel Xeon), summing to 3.5 min.", "Our DFT code, r²SCAN single point with band energies (24 atoms, 64 k-points, bands at 14 k-points): 30 s on 4 vCPUs (Intel Xeon).", "Its runs, timed or not, include those on the perfect crystal, and any on an element, but not those behind its hull of competing phases."]}}